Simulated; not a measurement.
{"formula": "RhZnGa2", "space_group": "Cmcm", "property": "Bader charges", "method": {"name": "r²SCAN, with Bader's analysis of the density", "program": "our DFT code", "known_error": "In our tests on over 100 crystals, our DFT code's and VASP's mean charges of an element differed by 0.01 e in the median, and by about 0.3 e at most, in perchlorates, where our DFT code's match a calculation with all the electrons."}, "notes": ["A Bader charge is not an oxidation state: in a salt it's usually smaller, and in an alloy it also counts how the atoms share the space.", "Our own script averages the atoms' charges, and gives any maximum of the density on a bond between two like atoms of a non-metal or metalloid to those atoms.", "Electrons between the atoms, as in an electride, count as an atom's unless the density has a maximum there."], "structure": {"cell": {"a": 3.109, "b": 9.494, "c": 8.122}, "sites": [["Rh", "4c", 0, 0.2408, 0.25], ["Zn", "4c", 0, 0.9634, 0.25], ["Ga", "8f", 0, 0.3661, 0.5354]], "relaxed_in": "r²SCAN", "starting_structure": "a calculated one from the Alexandria database"}, "values": {"mean_charges_e": {"Rh": -0.9, "Zn": 0.35, "Ga": 0.27}, "mean_basin_volumes_Å3": {"Rh": 18.0, "Zn": 13.2, "Ga": 14.4}}, "ground_state": {"method": "r²SCAN", "program": "our DFT code", "energy_above_hull_meV_per_atom": 53, "magnetic_order": "none"}, "run_times": {"this_property": ["Our DFT code, r²SCAN single point with Bader charges (8 atoms, 800 k-points): 39 s on 4 vCPUs (AMD EPYC)."]}}